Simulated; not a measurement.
{"formula": "Sc4MgRh", "space_group": "F-43m", "property": "orbital make-up of the electronic states", "method": {"name": "r²SCAN, with Löwdin's projections of the states", "program": "our DFT code", "known_error": "In our tests on 61 crystals, our DFT code and VASP agreed within 0.05 eV on a centre and 1 point on a share nine times in ten, but another choice of orbitals often changes a share by 10 to 60% of itself, and typically moves a centre by 0.1 eV, or by 0.3 for an early metal's d and 0.7 for a metal's p."}, "notes": ["Our DFT code projects the states on free atoms' orbitals, made orthogonal by Löwdin's method, and our own script averages over energy, so counts and shares are approximate.", "A shell's centre is the mean energy of the middle 80% of its filled states, over all its element's atoms, and its marks are the means around their 10% and 90% points. Its count includes its share of the bonds, so a formally empty shell has one too.", "Energies are from the Fermi level, and states are counted down to −12 eV, or −17 for Sc 3d. A shell may have gaps between its marks, so its centre is a mean and needn't be a level. Weight in a distant band can pull a mark far out, and the centre too.", "Densities of states are of both spins, and are converged to about 5%, except beside narrow peaks and in dips. Those at the Fermi level are averaged over about 0.1 eV, so beside a steep edge they take in its tail.", "The rest of the states lies in shells that aren't named, such as most elements' outer s, or in no orbital, as between the atoms. Most metals' empty p shells aren't projected on, so their neighbours' counts and shares take in part of that weight.", "The d shell of Sc is wide enough to take in part of the neighbours' states, so its weight in the filled states and at the Fermi level can be too high."], "caution": "The crystal's structure or ground state is in some doubt; see the notes after the results.", "structure": {"cell": {"a": 12.864}, "sites": [["Sc", "16e", 0.0968, 0.0968, 0.0968], ["Sc", "24f", 0.3145, 0, 0], ["Sc", "24g", 0.5622, 0.25, 0.25], ["Mg", "16e", 0.3313, 0.3313, 0.3313], ["Rh", "16e", 0.8913, 0.8913, 0.8913]], "relaxed_in": "r²SCAN", "starting_structure": "a calculated one from the Alexandria database"}, "values": {"filled_shells": {"Sc 3d": {"electrons_per_atom": 1.8, "centre_eV": -1.29, "lower_mark_eV": -3.3, "upper_mark_eV": -0.1}, "Rh 4d": {"electrons_per_atom": 8.5, "centre_eV": -2.96, "lower_mark_eV": -3.5, "upper_mark_eV": -2.1}}, "states_at_the_fermi_level_per_eV_per_atom": 1.03, "mean_states_per_eV_per_atom_in_ranges_from_the_fermi_level": {"−1.5 to 0 eV": 0.75, "−0.3 to 0 eV": 1.19, "0 to 0.3 eV": 1.06, "0 to 1.5 eV": 1.19}, "shares_at_the_fermi_level_percent": {"Sc 3d": 76, "Rh 4d": 3, "the rest": 21}, "states_at_the_fermi_level_per_eV_per_atom_of_its_element": {"Sc 3d": 1.17, "Rh 4d": 0.17}}, "ground_state": {"method": "r²SCAN", "program": "our DFT code", "energy_above_hull_meV_per_atom": 19, "magnetic_order": "ferromagnetic", "kind_of_order_is_decided_in_this_method": false}, "notes_on_the_results": {"notes": ["Within 1.5 eV of the Fermi level the density of states, per eV and atom and averaged over about 0.1 eV, is highest (2.03) at the upper end of that range. Within 1.5 eV of the Fermi level it is lowest (0.39) at −1.15 eV.", "The remaining notes are on the crystal's structure and ground state.", "The magnetic order is undecided, since the lowest states are too close to rank with confidence. DFT often gives a metal weak moments that the real one lacks, so this one's may not be real."]}, "run_times": {"this_property": ["Our DFT code, r²SCAN single point with density of states (24 atoms, 5×5×5 k-mesh, 9×9×9 k-mesh for the density of states, spin-polarised): 97 s on 16 vCPUs (AMD EPYC)."]}}